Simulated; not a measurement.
{"formula": "Y4ScAl5", "space_group": "P4/mmm", "property": "plasma frequency and Fermi velocity", "method": {"name": "r²SCAN", "program": "The DFT code and BoltzTraP2 26.3.1", "known_error": "In our tests on 28 metals, its plasma frequencies missed the measured ones by 13% in the median and were mostly too high, most of all in the magnets Fe and FeSn, at 1.7 and 2.6 times the measured."}, "notes": ["BoltzTraP2 interpolated the bands from 4023 irreducible k-points. The sums over the Fermi surface are at 300 K, without spin–orbit coupling. The plasma frequency is Drude's, unscreened. All electrons are taken to have one mean free path λ, which isn't calculated. Correlations that make electrons heavier are left out."], "structure": {"cell": {"a": 3.543, "c": 17.933}, "sites": [["Y", "2g", 0, 0, 0.1906], ["Y", "2g", 0, 0, 0.3966], ["Sc", "1a", 0, 0, 0], ["Al", "1d", 0.5, 0.5, 0.5], ["Al", "2h", 0.5, 0.5, 0.0853], ["Al", "2h", 0.5, 0.5, 0.2933]], "relaxed_in": "r²SCAN", "starting_structure": "a calculated one from the Alexandria database"}, "values": {"plasma_frequency_eV": 3.36, "rms_fermi_velocity_1e5_m_per_s": 5.2, "resistivity_times_mean_free_path_1e-16_ohm_m2": 24.3, "lowest_plasma_frequency_eV": 2.83, "highest_plasma_frequency_eV": 3.59, "resistivity_times_mean_free_path_along_best_axis_1e-16_ohm_m2": 21.4, "resistivity_times_mean_free_path_along_worst_axis_1e-16_ohm_m2": 33.4}, "ground_state": {"method": "r²SCAN", "program": "dft", "energy_above_hull_meV_per_atom": 43, "magnetic_order": "none"}, "notes_on_the_results": {"notes": ["The plasma frequency is 3.59 eV in the ab plane and 2.83 along c, with a root mean square of 3.36. On their own k-mesh, these sums have 0.36 states per eV and atom at the Fermi level.", "The resistivity times λ is 21.4 × 10⁻¹⁶ Ω m² in the ab plane and 33.4 along c, with a harmonic mean of 24.3."]}, "run_times": {"this_property": ["r²SCAN single point with band energies (10 atoms, 256 k-points, bands at 45 k-points): 13 s on 4 vCPUs (AMD EPYC).", "r²SCAN single point with band energies, 12 runs (10 atoms, 256 k-points): from 7 s (bands at 108 k-points) to 25 s (bands at 1,341 k-points) on 16 vCPUs (AMD EPYC), summing to 3.0 min.", "BoltzTraP2, band interpolation and Boltzmann transport, 5 runs (10 atoms, 9 bands): from 6 s (45 irreducible k-points) to 22 s (1,512 irreducible k-points) on 4 vCPUs (AMD EPYC), summing to 49 s.", "BoltzTraP2, band interpolation and Boltzmann transport (10 atoms, 9 bands, 4,023 irreducible k-points): 1.8 min on 32 vCPUs (AMD EPYC).", "Together these used 1.8 vCPU-hours."]}}